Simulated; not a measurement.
{"formula": "La2Ni8P", "space_group": "Amm2", "property": "relaxed structure and formation energy", "method": {"name": "r²SCAN", "program": "dft", "known_error": "On magnetic metals in our tests, it missed measured formation enthalpies by 0.08 eV per atom and volumes by 2% on average. Its competing phases and elements may have used any of our builds. Put on one zero, their energies agreed within 0.13 meV per atom in nine of ten, but about one magnetic run in fifty ended in another state."}, "notes": ["A learned potential took the relaxation's first steps, and DFT finished it. No distortion of lower symmetry was looked for, except any that an order of spins or orbitals brings, so the crystal may be unstable against one.", "The hull is built from a list of measured and predicted phases of these elements, in the same method. Most of those were relaxed by a learned potential and then loosely by DFT, which in a few left the potential's cell as it was.", "In our tests the cohesive energies of 22 transition metals missed by 0.4 eV per atom on average, and a compound carries its elements' errors in proportion.", "The states at the Fermi level are averaged over about 0.1 eV.", "A label such as Ni1 counts that element's sites, in the structure's order.", "The formation energy is relative to double hcp La, ferromagnetic fcc Ni and black P (measured enthalpies usually start from red P or else from white P, which lies higher).", "Our list of phases has no other structure of this formula, so none was compared."], "caution": "Some of these results are doubtful; see the notes after them.", "structure": {"cell": {"a": 3.942, "b": 16.54, "c": 4.876}, "sites": [["La", "4d", 0, 0.1214, 0], ["Ni", "2a", 0, 0, 0.493], ["Ni", "2b", 0.5, 0, 0.1732], ["Ni", "4d", 0, 0.2079, 0.5012], ["Ni", "4e", 0.5, 0.1181, 0.4987], ["Ni", "4e", 0.5, 0.2497, 0.2496], ["P", "2b", 0.5, 0, 0.7106]], "relaxed_in": "r²SCAN", "before_relaxation": {"source": "a calculated one, made by putting other elements into a structure from the Materials Project or the Crystallography Open Database and relaxing it with the learned potential PET-OMat", "space_group": "Amm2", "cell": {"a": 3.937, "b": 16.621, "c": 4.929}, "sites": [["La", "4d", 0, 0.1215, 0], ["Ni", "2a", 0, 0, 0.4996], ["Ni", "2b", 0.5, 0, 0.1751], ["Ni", "4d", 0, 0.2067, 0.5019], ["Ni", "4e", 0.5, 0.1171, 0.5019], ["Ni", "4e", 0.5, 0.2498, 0.2506], ["P", "2b", 0.5, 0, 0.72]]}}, "values": {"formation_energy_eV_per_atom": -0.448, "energy_above_hull_meV_per_atom": 29, "cohesive_energy_eV_per_atom": 4.85, "band_gap_eV": 0.0, "states_at_fermi_level_per_eV_per_atom": 0.64, "unenhanced_sommerfeld_coefficient_mJ_per_K2_per_mol_of_atoms": 1.51, "density_g_per_cm3": 8.13, "volume_Å3_per_atom": 14.45, "magnetic_order": "antiferromagnetic", "kind_of_order_is_decided_in_this_method": false, "net_moment_μB_per_formula_unit": 0.0, "dimensions_of_bonding": 3, "is_polar": true, "nearest_neighbours_Å": {"Ni–P": 2.21, "Ni–Ni": 2.42, "La–Ni": 2.82}, "neighbours": {"La": "15 Ni at 2.82 to 3.18 Å, 2 P at 3.15 Å and 3 La (2 at 3.94 and 1 at 4.02 Å)", "Ni1": "2 P at 2.24 Å (123° apart), 6 Ni (2 at 2.51 and 4 at 2.77 Å) and 4 La (2 at 3.13 and 2 at 3.18 Å)", "Ni2": "1 P at 2.26 Å, 4 Ni (2 at 2.51 and 2 at 2.52 Å) and 4 La at 2.94 Å [1 more P at 2.62 Å]", "Ni3": "8 Ni (4 at 2.42, 2 at 2.47 and 2 at 2.81 Å) and 3 La (2 at 2.82 and 1 at 2.83 Å)", "Ni4": "1 P at 2.21 Å, 7 Ni at 2.47 to 2.77 Å and 4 La (2 at 3.13 and 2 at 3.14 Å)", "Ni5": "8 Ni at 2.42 to 2.51 Å and 4 La (2 at 3.14 and 2 at 3.15 Å) [icosahedron]", "P": "5 Ni (2 at 2.21, 2 at 2.24 and 1 at 2.26 Å) and 4 La at 3.15 Å"}, "lowest_mixture_of_other_formulas": [{"formula": "LaNi5", "space_group": "P6/mmm", "share_of_atoms": 0.545, "formation_energy_eV_per_atom": -0.235, "structure_is_from": "the Materials Project"}, {"formula": "LaNiP", "space_group": "P6_3/mmc", "share_of_atoms": 0.273, "formation_energy_eV_per_atom": -1.277}, {"formula": "Ni", "share_of_atoms": 0.182}], "energy_above_that_mixture_meV_per_atom": 29}, "notes_on_the_results": {"notes": ["The relaxed crystal is itself among the listed phases, one from OQMD.", "The magnetic order is undecided, since the lowest states are too close to rank with confidence. DFT often gives a metal weak moments that the real one lacks, so this one's may not be real."]}, "run_times": {"relaxation_and_ground_state": ["r²SCAN single point, 9 runs (11 atoms): from 20 s (60 k-points, spin-polarised) to 58 s (576 k-points) on 4 vCPUs (AMD EPYC), summing to 6.2 min.", "r²SCAN single point, 41 runs (spin-polarised): from 13 s (11 atoms, 270 k-points, light settings) to 2.5 min (22 atoms, 135 k-points, light settings) on 16 vCPUs (AMD EPYC), summing to 32 min.", "r²SCAN relaxation, 3 runs: from 22 s (11 atoms, 576 k-points, 4 steps) to 2.3 min (22 atoms, 288 k-points, spin-polarised, 5 steps) on 16 vCPUs (AMD EPYC), summing to 3.1 min.", "r²SCAN single point (11 atoms, 270 k-points, spin-polarised, light settings): 4.6 min on 16 vCPUs (AMD EPYC).", "r²SCAN single point with band energies (22 atoms, 288 k-points, bands at 160 k-points, spin-polarised): 2.4 min on 16 vCPUs (AMD EPYC).", "Together these used 12 vCPU-hours."]}}